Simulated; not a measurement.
{"property": "core-level binding energies and their shifts (XPS)", "surface": "fluorinated monoclinic HfO₂(001), with 7.6 bridging F per nm²", "species": "H2O2 (hydrogen peroxide), adsorbed whole. 2 of its O are each bonded to 1 Hf of the surface. It donates 2 hydrogen bonds.", "structure_from": "r²SCAN+rVV10 in our DFT code relaxed it, after a search with a learned potential. It's the lowest structure found in which the adsorbate stays whole, and its reactions, which may lead lower, weren't searched for. In that functional it lies at -1.55 eV from the clean slab and the free adsorbate.", "series": ["Core levels after adsorption of oxidants on fluorinated monoclinic HfO₂(001), with 7.6 bridging F per nm², changing the oxidant", "Core levels after adsorption of H2O2 on monoclinic HfO₂(001), changing how the surface is ended"], "slab": "The slab was cut from the bulk crystal, with 4 trilayers, of which the lowest is held. Water was split on it, at places that were sought with the learned potential PET-MAD and ranked in r²SCAN+rVV10, and each OH was then replaced by F. Its back has the same ending, which is held too. Here its cell has 16 F, 58 O, 32 Hf and 2 H in all, on 1.06 nm², which makes 0.95 of the added species per nm². A form in which half of the F have changed places with O is lower by about 0.01 eV for each F. The clean face is metastable, as a rearranged form of a slab of 104 atoms lies about 0.2 eV lower in r²SCAN+rVV10.", "definition": "A binding energy is the energy that takes one electron out of that atom's core shell, with the other electrons relaxed and the nuclei held, as in the main line of an X-ray photoelectron spectrum (XPS). It counts from the clean face's vacuum level, with the substrate's own lines held where they are on the clean face, as spectra are aligned in practice. A measured spectrum counts from the sample's Fermi level, and so lies several eV lower, so it's the distances between the lines here, the substrate's included, that compare with one. A shift is this line less the other, so that a positive one is a higher binding energy. Its initial-state part is the change in the depth of the shell's Kohn–Sham level without a hole, and its final-state part is the rest, which is negative where the hole is better screened. Satellites, multiplets and vibrations are left out.", "method": "Plane-wave PAW DFT in VASP 6.6.1, in r²SCAN, HSE06 and PBEsol, all on that one structure, with a cutoff of 450 eV, real-space projectors, Gaussian smearing of 0.05 eV, the Γ point, and the Coulomb kernel cut off across the vacuum. The PAW files are F, O, Hf_sv_GW and H. Each energy is the difference of two self-consistent total energies, with and without the hole (ΔSCF). The hole is spherical and has no spin, and the rest of the core is frozen. The runs have no spin. The electron leaves the slab. Our own classical correction turns the thin slab, with a hole in every cell, into a thick solid with one hole. It treats the hole as a charge in a layered dielectric (after Komsa and Pasquarello, Phys. Rev. Lett. 110, 095505, 2013), whose permittivity is the slab's own answer to a field in r²SCAN. With a hole the bands' fillings are held, with few or no empty bands, so VASP's warnings of too few bands and of their order are expected. The energy is minimised until a step gains under 3 meV, or for at most 16 steps (twice, if those still gain over 30), in PBEsol from the ground state's orbitals, and then in each other functional from the last one's. That aims at the state which grows out of the ground state, though where the hole pulls an empty level down, electrons can drift into it. Charges are Bader's, from critic2, and count the hole's own. They're only a rough guide to a shift, since a hole makes its atom's basin swell, and the border between two atoms of one element moves easily. So a species' gain of Bader electrons overstates what the hole draws from the slab, most of all where its atom is bonded to the surface. A bond here is a distance within about 0.4 Å of the sum of two covalent radii.", "scale": "The calculation gives only differences, so each functional is made to match one measured line of each element, which no shift depends on: O 1s at 539.9 eV in H2O gas (as given by Ozaki et al., 2016); Hf 4f7/2 at 14.2 eV from the Fermi level in hafnium (as given by the X-Ray Data Booklet), with HSE06 made to match r²SCAN on HfCl4 gas instead. ", "known_errors": "Our lab check was on OH, water and small molecules on oxides, half of them on TiO₂. r²SCAN missed 14 measured shifts between two lines of one element in one sample by 0.30 eV on average, or 11% of their mean size (HSE06 by 0.31 eV and PBEsol by 0.29 eV), and by 1.1 at most, and had the right sign in 14 of the 14 of 0.2 eV or more. It missed 4 distances between lines of unlike elements by 0.34 eV on average, or 0.16% (HSE06 by 0.26 eV and PBEsol by 0.53 eV), and by 0.5 at most. That met our own marks. It had no case like this one, with such a species on this sort of substrate, so these values' errors may be larger. A transition metal's own line in a compound is less sure: r²SCAN missed 6 measured shifts of Ti, Cr, Fe and Co between gases by 0.45 eV on average, or 18% (HSE06 by 0.30 eV). The scale of Hf is set in a metallic crystal, and carries over to other materials less well. On such scales r²SCAN's binding energies of gases were off from measurements by -0.1 to +0.1 eV for Sn, -1.2 to -0.3 eV for Ti, -1.1 to -0.3 eV for Cr, +0.3 to +0.4 eV for Fe and +0.2 to +0.9 eV for Co (at most 0.3%), and no other element was tested. A distance between such a line and another element's has that error too, and shifts between like compounds should be surer. On the molecules by which we chose the PAW files, r²SCAN's shifts differed on average from those of all-electron PySCF, whose whole core relaxes, by 0.03 eV for O (2%; 8 molecules; 0.05 eV in the final-state part alone) and 0.04 eV for Hf (2%; 3 molecules; 0.25 eV in the final-state part alone). In tests on a few insulators and semiconductors, a line moved by 0.03 eV on average and 0.16 at most with the holes twice as far apart, at the same coverage (21 holes, in PBEsol); by 0.03 eV on average and 0.10 at most with a thicker slab (9 holes, in PBEsol); by 0.01 eV on average and 0.08 at most with a finer k-mesh (15 holes, in PBEsol); by 0.03 eV on average and 0.13 at most with a cutoff of 600 eV and exact projectors (9 holes, in r²SCAN). Between our thin slabs of one compound, the distance of the substrate's own lines from each other varies by up to about 0.4 eV (0.7 in SrTiO₃). No shift of a surface species from a free molecule was checked against measurements, and such a one also has the error of the face's vacuum level. The lines are for this coverage, and include the field of the species in the other cells. In three PBEsol tests outside metals, a quarter of the coverage moved a line by 0.14 to 0.37 eV, or 14 to 27% of the species' change to the vacuum level. A line also depends on its structure: bonds 0.02 Å shorter moved one molecule's Hf 4f by 0.22 eV.", "substrate": {"about": "Its own lines are of a hole on one atom near the clean slab's middle, which is only 5 Å under its outermost atoms, moved by their initial-state shifts to the mean of that element's atoms there.", "binding_energy_eV": {"Hf 4f7/2": {"r²SCAN": 22.56, "HSE06": 22.59, "PBEsol": 22.15}, "O 1s": {"r²SCAN": 536.44, "HSE06": 536.48, "PBEsol": 536.52}}, "standard_deviation_of_those_atoms'_levels_in_r²SCAN_eV": {"Hf": 0.04, "O": 0.17}, "electronic_permittivity_in_the_slab's_middle_in_r²SCAN": 4.3, "change_of_the_vacuum_level_from_the_clean_face's_in_r²SCAN_eV": -0.11}, "lines": [{"line": "O 1s", "atom": "O1", "which_is": "O in H2O2, bonded to H and O, and to Hf of the surface", "atoms_like_it_with_itself": 2, "bond_lengths_ang": {"H": [0.98], "O": [1.45], "surface Hf": [2.65]}, "hydrogen_bonds": ["donated to O, 2.23 Å from the H", "donated to F, 2.05 Å from the H"], "height_over_the_clean_face's_outermost_heavy_atom_ang": 0.8, "doubt": "Its energy was slow to settle, probably as electrons drifted into a level that the hole pulls down. So every functional's value may include some or all of that transfer, and a measured line may be split, or lie higher. ", "binding_energy_eV": {"r²SCAN": 540.36, "HSE06": 540.48, "PBEsol": 540.28}, "shifts": [{"from": "the substrate's own line", "eV": {"r²SCAN": 3.92, "HSE06": 4.0, "PBEsol": 3.77}, "initial-state_part_in_r²SCAN_eV": 2.51, "final-state_part_in_r²SCAN_eV": 1.41}, {"from": "free H2O2's O bonded to H and O", "eV": {"r²SCAN": -0.52, "HSE06": -0.41, "PBEsol": -0.69}, "initial-state_part_in_r²SCAN_eV": 1.72, "final-state_part_in_r²SCAN_eV": -2.24}], "in_r²SCAN": {"bader_charge_without_and_with_the_hole_e": [-0.65, -0.41], "species'_gain_of_bader_electrons_with_the_hole": 0.27, "range_of_the_like_atoms'_initial-state_shifts_from_this_one_eV": [0.0, 0.13], "correction_for_the_hole's_images_already_included_eV": 3.07}}, {"line": "Hf 4f7/2", "atom": "Hf2", "which_is": "surface Hf bonded to 5 O and 2 F, and to O of the species", "atoms_like_it_with_itself": 1, "bond_lengths_ang": {"O": [2.0, 2.05, 2.21, 2.22, 2.34], "F": [2.12, 2.13], "species O": [2.65]}, "height_over_the_clean_face's_outermost_heavy_atom_ang": -1.3, "binding_energy_eV": {"r²SCAN": 23.09, "HSE06": 23.14, "PBEsol": 22.64}, "shifts": [{"from": "the substrate's own line", "eV": {"r²SCAN": 0.52, "HSE06": 0.55, "PBEsol": 0.49}, "initial-state_part_in_r²SCAN_eV": 0.28, "final-state_part_in_r²SCAN_eV": 0.24}], "in_r²SCAN": {"bader_charge_without_and_with_the_hole_e": [2.7, 2.86], "correction_for_the_hole's_images_already_included_eV": 2.81}}, {"line": "Hf 4f7/2", "atom": "Hf3", "which_is": "surface Hf bonded to 4 O and 2 F, and to O of the species", "atoms_like_it_with_itself": 1, "bond_lengths_ang": {"O": [1.94, 2.04, 2.14, 2.24], "F": [2.09, 2.15], "species O": [2.35]}, "height_over_the_clean_face's_outermost_heavy_atom_ang": -1.0, "binding_energy_eV": {"r²SCAN": 22.77, "HSE06": 22.82, "PBEsol": 22.35}, "shifts": [{"from": "the substrate's own line", "eV": {"r²SCAN": 0.21, "HSE06": 0.23, "PBEsol": 0.2}, "initial-state_part_in_r²SCAN_eV": -0.1, "final-state_part_in_r²SCAN_eV": 0.31}], "in_r²SCAN": {"bader_charge_without_and_with_the_hole_e": [2.66, 2.83], "correction_for_the_hole's_images_already_included_eV": 2.83}}], "agreement_of_the_functionals": {"shifts_whose_sign_they_agree_on": 4, "shifts_whose_sign_they_disagree_on": 0, "their_mean_span": "0.15 eV, or 11% of the shifts' mean size"}, "clean_face's_top_atoms'_binding_energies_in_r²SCAN_eV": ["Hf bonded to 4 O and 2 F, 1.1 Å deep: 22.73", "O bonded to 2 Hf, 0.2 Å deep: 535.68", "Hf bonded to 5 O and 2 F, 1.4 Å deep: 22.87", "O bonded to 3 Hf, 1.7 Å deep: 536.38", "O bonded to 4 Hf, 2.5 Å deep: 536.84"], "structure": {"about": "In Å, with z along the outward normal. The atoms with lines are numbered, and the rest of the species and the slab's nearest atoms follow.", "cell_ang": [[10.179, 0.0, 0.0], [0.0, 10.368, 0.0], [0.0, 0.0, 22.0]], "atoms": ["O1 0.00 0.00 0.00", "Hf2 1.52 0.42 -2.13", "Hf3 -1.42 -2.09 -1.84", "O -0.10 -1.45 0.00", "H -0.94 0.24 -0.11", "H 0.87 -1.63 -0.21", "O 2.31 -1.03 -1.00", "O -2.67 -0.88 -0.97", "O -0.11 -0.73 -2.62", "F -2.32 -8.75 -0.77", "F -2.48 -3.54 -0.76", "F 0.26 2.02 -1.51", "F 2.70 1.57 -0.78", "O -2.00 -3.60 -3.23", "F 0.20 -3.44 -1.45", "O 3.05 1.56 -3.24", "O 0.73 1.20 -4.05", "O -2.48 -1.06 -3.52", "O 2.62 -1.08 -3.54", "F 2.65 -3.59 -0.80", "Hf -3.51 0.41 -2.18", "Hf 3.62 -2.11 -1.94", "Hf -0.89 0.02 -4.46", "Hf -3.51 -4.75 -2.17", "Hf 3.65 3.06 -1.92", "Hf -1.47 -7.24 -1.96", "Hf -3.12 -2.59 -4.87", "Hf 1.95 2.57 -4.89", "Hf 4.19 0.04 -4.44", "O -2.03 -8.79 -3.26"]}, "run_times": ["the ground state of a slab in VASP, in PBEsol and then r²SCAN and then HSE06, with its answer to a field (108 atoms): 2,605 s on 16 vCPUs (AMD EPYC).", "a core hole of a slab in VASP, in PBEsol and then r²SCAN and then HSE06, 3 runs (108 atoms): 1,239 to 1,630 s each on 16 vCPUs (AMD EPYC)."]}